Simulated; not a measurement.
{"formula": "B2H6", "space_group": "P2_1/c", "property": "lattice thermal conductivity", "of": {"temperature_K": 300}, "method": {"name": "the phonons' Boltzmann equation with three-phonon, four-phonon and isotope scattering, and wave-like tunnelling between branches, on forces from r²SCAN+rVV10", "program": "The DFT code, phono3py 4.13 and FourPhonon 1.3, with our own scripts for the force constants", "known_error": "In our tests near 300 K, some in PBEsol, crystals that were too anharmonic for this method or had imaginary modes came out at 0.3 to 4 times the measured value."}, "notes": ["Wavevectors q are in the reciprocal axes of the conventional cell.", "The remaining notes are on the crystal's structure and ground state.", "In a crystal of molecules, the gap in r²SCAN+rVV10 was typically 35 to 45% narrower than by G₀W₀ in our tests."], "caution": "Some of these results are doubtful; see the notes after them.", "values": {"conductivity_W_per_m_K": null}, "structure": {"cell": {"a": 4.222, "b": 6.114, "c": 6.011, "beta": 115.87}, "sites": [["B", "4e", 0.1469, 0.0437, 0.1471], ["H", "4e", 0.0992, 0.5077, 0.821], ["H", "4e", 0.143, 0.6322, 0.5202], ["H", "4e", 0.3907, 0.1544, 0.1693]], "relaxed_in": "r²SCAN+rVV10", "starting_structure": "a measured one from the Crystallography Open Database"}, "ground_state": {"method": "r²SCAN+rVV10", "program": "dft", "energy_above_hull_meV_per_atom": 14, "magnetic_order": "none"}, "notes_on_the_results": {"notes": ["The conductivity isn't settled, since the calculation gives its phonons a mean width of 80.1% of their frequencies, counting none as over 100%, which is too wide for the method, whose limit is 8%. That width may be the method's error, since the crystal has stiff bonds, with phonons up to 2701 cm⁻¹, and where such bonds swing, as in a molecular ion, this method can overstate four-phonon scattering. Without four-phonon scattering, whose calculated rates are unsure once they are so high, the mean width would be 5.1%. The fitted force constants give no imaginary phonon.", "Much of the heat would pass by tunnelling between modes, which this method overestimates in a crystal of weakly bound layers, chains or molecules. The solution itself came to 6.04 W/(m K), as a mean over directions. That and the figures below may be far off, and count as no values. In our tests, crystals that were too anharmonic mostly came out at 0.4 to 0.9 times their measured conductivities, but CuI at 4 times. The force constants were fitted to the forces in 86 randomly displaced supercells, with Born charges found by perturbation theory with r²SCAN.", "By direction, the solution came to 7.25 W/(m K) along a, 4.81 along b and 7.41 along c, and its principal values are 4.81, 5.10 and 8.20. The lowest lies along b. The lowest isn't settled, since much of it is tunnelling between modes, which this method overestimates across weakly bound layers or chains. The middle principal value, 5.10, may be too high, since 97% of it is tunnelling between modes, which this method overestimates across weakly bound chains or molecules.", "The heat capacity is 1.71 MJ/(m³ K). In displacements as large as classical thermal motion's, the cubic forces are 20% of the harmonic ones. The strongest bonds set that figure, which says little of a loosely held atom. Over all the modes, most of which carry little heat, the phonons' widths are on average 80.1% of their frequencies, and would be 5.1% without four-phonon scattering. Four-phonon collisions make 60% of the scattering of those that carry the heat.", "Half of the heat is carried by phonons below 51 cm⁻¹, and nine tenths below 83, in a spectrum that reaches 2701 and whose widest gap runs from 1177 to 1666. Half is carried by free paths of over 1.6 nm, in modes that hold 0.86% of the heat capacity. Half is carried by phonons that are faster than 2.6 km/s, and half by those that live longer than 0.54 ps. These medians follow whichever modes still carry the heat, so more scattering can raise them.", "By frequency, 20% of the heat is carried below 30 cm⁻¹, and from there, in steps of 10 cm⁻¹, the shares are 17, 11, 18, 9, 12, 6 and 4%, with 2% above 100. By branch, counted from the lowest at each wavevector, the first 6 carry 30, 33, 31, 4, 1 and 0%, and the other 42 together 1%.", "These are the 8 modes with the largest shares of the heat on this mesh of 441 wavevectors, each with its number of equivalent wavevectors, its frequency, speed and lifetime, and their joint share: branch 3 at q = (0, 0, 1/7), ×2, 36 cm⁻¹, 4.0 km/s, 1.6 ps, 4.5%; branch 3 at q = (0, 1/7, 1/7), ×4, 55 cm⁻¹, 4.4 km/s, 0.53 ps, 3.1%; branch 2 at q = (0, 1/7, 1/7), ×4, 31 cm⁻¹, 2.7 km/s, 1.4 ps, 3.1%; branch 2 at q = (0, 1/7, 0), ×2, 25 cm⁻¹, 3.1 km/s, 1.9 ps, 3.0%; branch 3 at q = (1/9, 1/7, −1/7), ×4, 52 cm⁻¹, 4.0 km/s, 0.60 ps, 3.0%; branch 2 at q = (0, 0, 1/7), ×2, 29 cm⁻¹, 3.4 km/s, 1.4 ps, 2.9%; branch 3 at q = (1/9, 1/7, 0), ×4, 53 cm⁻¹, 4.0 km/s, 0.59 ps, 2.9%; branch 2 at q = (1/9, 0, −1/7), ×2, 27 cm⁻¹, 2.8 km/s, 1.8 ps, 2.7%. The modes nearest Γ also stand for the longer waves that the mesh misses, so their shares, and those of the lowest frequencies, depend on the mesh. The four-phonon rates are sampled at random, so the lifetime and share of a mode that is scattered mostly that way can be far off.", "It would be 50% higher without four-phonon scattering, the same with one isotope of each element, and the same by relaxation times. Tunnelling between modes gives 98% of it, or 5.9 W/(m K), which is left out of the shares of the heat above. In grains of 100 nm, whose walls scatter every phonon, it is 6.03 W/(m K), or 100% as much. That includes 5.9 W/(m K) of tunnelling, which was calculated again with the walls' scattering added to the modes' widths. Of the heat in those grains, tunnelling aside, half is carried below 52 cm⁻¹ and nine tenths below 83, and the lowest three branches carry 94%. Tunnelling isn't calculated again for the mean values without four-phonon scattering and with one isotope of each element, but is held at 5.9 W/(m K).", "By the fitted force constants, the lowest optical mode at Γ is 90 cm⁻¹, moving the atoms mostly along a, with 78% of its kinetic energy on B and 22% on H; and the lowest mode of the waves that double the cell, at q = (0, 1/2, 1/2), is 59 cm⁻¹, with 78% of its kinetic energy on B and 22% on H. A mode can be low because its atoms are heavy, so these shares needn't show which atom is held most loosely.", "At 300 K its phonons are strongly damped. Heat then also shifts their frequencies, which is left out, and can change the value by a third or more. The widths and the four-phonon share may be too high, and the conductivity too low, since the crystal has stiff bonds, with phonons up to 2701 cm⁻¹, and where such bonds swing, as in a molecular ion, this method can overstate four-phonon scattering. Hydrogen's zero-point motion is large, and its effect on the force constants is left out. In our test, r²SCAN gave LiH 1.5 times its measured conductivity, and NaH 3 times a pressed pellet's.", "A separate calculation of its harmonic spectrum, by frozen waves, found no imaginary mode at its own wavevectors.", "The remaining notes are on the crystal's structure and ground state.", "Its volume ends 12% smaller than in the measured structure from which it began. The calculation leaves out thermal and zero-point expansion."]}, "run_times": {"this_property": ["Drawing of randomly displaced supercells: 3 s on 4 vCPUs (Intel Xeon).", "r²SCAN+rVV10 single point, 90 runs: from 2 s (48 atoms, 12 k-points) to 14 s (80 atoms, 32 k-points) on 16 vCPUs, summing to 9.0 min.", "r²SCAN DFPT permittivity and Born charges with their ground state (16 atoms, 72 k-points, further k-points of its own for the field's response): 10 s on 16 vCPUs (Intel Xeon).", "phono3py and FourPhonon, phonon Boltzmann transport with three-phonon scattering and randomly sampled four-phonon processes, after a fit of force constants to given forces (16 atoms, 441 three-phonon q-points): 5.9 min on 16 vCPUs (Intel Xeon).", "Together these used 4.0 vCPU-hours."]}}